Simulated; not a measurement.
{"formula": "Mg3B7O13Br", "space_group": "F-43c", "property": "spin–orbit splittings at the band edges", "method": {"name": "r²SCAN with spin–orbit coupling", "program": "dft", "known_error": "In our tests on 11 semiconductors with no atom heavier than tellurium, r²SCAN's split-off energies were typically 5% under the measured ones (in Carrier and Wei, arXiv:cond-mat/0403409), while its gaps are usually too narrow, and its spin splittings have had only one test against measurement (Sakano et al., arXiv:1205.3005)."}, "notes": ["The bands, and so the gap, were made self-consistent with spin–orbit coupling, with no atom moved.", "Coordinates of k are in the reciprocal axes of the conventional cell.", "The remaining notes are on the crystal's structure and ground state.", "The gap in r²SCAN is typically 20 to 30% too narrow, by our tests."], "values": {"r²SCAN_gap_without_the_coupling_eV": 6.96, "r²SCAN_gap_with_the_coupling_eV": 6.95, "valence_top_at": "near k = (0.25, 0.25, 0.25)", "conduction_bottom_at": "Γ", "valence_spin_splitting_meV": 4, "conduction_spin_splitting_meV": 0, "conduction_spin_splitting_coefficient_α_eV_Å": "under 0.05"}, "structure": {"cell": {"a": 12.076}, "sites": [["Mg", "24c", 0, 0.25, 0.25], ["B", "24d", 0.25, 0, 0], ["B", "32e", 0.0803, 0.0803, 0.0803], ["O", "8a", 0, 0, 0], ["O", "96h", 0.0199, 0.0978, 0.1806], ["Br", "8b", 0.25, 0.25, 0.25]], "relaxed_in": "r²SCAN", "starting_structure": "a calculated one from the Materials Project"}, "ground_state": {"method": "r²SCAN", "program": "dft", "energy_above_hull_meV_per_atom": 0, "magnetic_order": "none"}, "notes_on_the_results": {"notes": ["Without the coupling, neither edge is a threefold level that lies clear of the other bands, so no split-off energy is given.", "Spins at the valence edge: the band's two branches lie 4.1 meV apart. The edge is a valley away from the k-points at which time reversal makes them meet, so it has no linear coefficient.", "Spins at the conduction edge: the band's two branches lie within 1 meV of each other. Near Γ they have no splitting that is linear in k, or one with a coefficient under 0.05 eV Å."]}, "run_times": {"this_property": ["r²SCAN+SOC single point with band energies (48 atoms, 3×3×3 k-mesh, with a search for the band edges over many further k-points): 80 s on 16 vCPUs (Intel Xeon)."]}}